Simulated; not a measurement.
{"formula": "UH4C8O6", "space_group": "P-1", "property": "electric field gradients and quadrupole couplings", "method": {"name": "r²SCAN+rVV10", "program": "dft", "known_error": "In our tests on 74 crystals, 83 quadrupole couplings of various elements lay typically 10% from the measured ones, and within 25% four times in five, though small ones can be far off."}, "notes": ["The gradients are for atoms at rest. Vzz is the tensor's principal value of largest size. A coupling is the size of eQVzz/h, for the isotope's tabulated quadrupole moment Q (Stone, IAEA, INDC(NDS)-0833, 2021). A site's number counts its element's sites in the structure's order. The gradients are calculated with harder PAW data than usual, which can change the gradients at elements other than U by about a tenth.", "Spin–orbit coupling is left out, which can move the gradients at and beside U. In our tests it moved some heavy elements' by next to nothing, and Bi's in Bi₂Se₃ by over half.", "Our tests had no ²H. Where water or a CH₃, NH₃ or NH₄ group turns, a measured coupling is an average, and can be far smaller.", "The remaining notes are on the crystal's structure and ground state.", "The gap in r²SCAN+rVV10 is typically 20 to 30% too narrow, by our tests.", "With spin–orbit coupling a gap in r²SCAN+rVV10 is usually too narrow, so it needn't be nearer the real one than the gap without."], "caution": "Some of these results are doubtful; see the notes after them.", "values": {"sites": {"U": {"Vzz_1e21_V_per_m2": 101, "asymmetry": 0.11, "Vzz_axis": "towards a neighbouring O"}, "H1": {"Vzz_1e21_V_per_m2": 2.75, "asymmetry": 0.04, "isotope": "2H", "quadrupole_coupling_size_MHz": 0.19, "highest_NQR_line_MHz": 0.145}, "H2": {"Vzz_1e21_V_per_m2": 2.69, "asymmetry": 0.05, "isotope": "2H", "quadrupole_coupling_size_MHz": 0.186, "highest_NQR_line_MHz": 0.141}, "C1": {"Vzz_1e21_V_per_m2": 3.99, "asymmetry": 0.12}, "C2": {"Vzz_1e21_V_per_m2": 4.17, "asymmetry": 0.13}, "C3": {"Vzz_1e21_V_per_m2": 4.83, "asymmetry": 0.42}, "C4": {"Vzz_1e21_V_per_m2": 3.04, "asymmetry": 0.61}, "O1": {"Vzz_1e21_V_per_m2": 0.33, "asymmetry": 0.26, "isotope": "17O", "quadrupole_coupling_size_MHz": 0.202, "highest_NQR_line_MHz": 0.06}, "O2": {"Vzz_1e21_V_per_m2": -11.3, "asymmetry": 0.77, "isotope": "17O", "quadrupole_coupling_size_MHz": 6.98, "highest_NQR_line_MHz": 1.92}, "O3": {"Vzz_1e21_V_per_m2": -11.4, "asymmetry": 0.83, "isotope": "17O", "quadrupole_coupling_size_MHz": 7.07, "highest_NQR_line_MHz": 1.92}}}, "structure": {"cell": {"a": 5.04, "b": 5.535, "c": 8.326, "alpha": 90.61, "beta": 86.69, "gamma": 69.89}, "sites": [["U", "1a", 0, 0, 0], ["H", "2i", 0.2189, 0.2105, 0.4947], ["H", "2i", 0.285, 0.4395, 0.2493], ["C", "2i", 0.3413, 0.3374, 0.4958], ["C", "2i", 0.3772, 0.4661, 0.3594], ["C", "2i", 0.4235, 0.237, 0.7838], ["C", "2i", 0.4642, 0.371, 0.6366], ["O", "2i", 0.0092, 0.7335, 0.8762], ["O", "2i", 0.238, 0.1309, 0.789], ["O", "2i", 0.4226, 0.7674, 0.1]], "relaxed_in": "r²SCAN+rVV10", "starting_structure": "a measured one from the Crystallography Open Database"}, "ground_state": {"method": "r²SCAN+rVV10", "program": "dft", "energy_above_hull_meV_per_atom": 165, "magnetic_order": "none"}, "notes_on_the_results": {"notes": ["Where the asymmetry is near 1, Vzz's sign and axis say little."]}, "run_times": {"this_property": ["r²SCAN+rVV10 single point with electric field gradients (19 atoms, 180 k-points, 800 eV cutoff): 26 s on 16 vCPUs (AMD EPYC)."]}}